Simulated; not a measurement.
{"material": "amorphous Sc₂O₃", "defect": "interstitial F", "method": "These results are calculated by density functional theory, in the hybrid HSE06 unless a key names another functional. The film is modelled by 6 periodic cells, with no surface, which were chosen from 11 for a low energy and a wide gap. First the learned potential PET-MAD-S 1.6 quenched them from the melt at about 300 K/ps, with springs to keep hot anions from pairing. r²SCAN then aged each by keeping whichever of over 100 local disturbances lowered it, and r²SCAN+rVV10 relaxed it to zero stress. Plain r²SCAN then relaxed its atoms once more. Each site is a random hollow of a cell. The film only relaxes about the defect, and isn't melted or annealed with it, so an impurity that was there during growth may be bonded otherwise. The search can move the defect by a bond or more, and to another place at each charge. Our plane-wave PAW DFT code relaxed each charge at fixed volume and spin, first in r²SCAN (500 eV) from distorted starts and from the neighbouring charges' structures, and then in HSE06 (450 eV) from the best of those, at Γ. Spin–orbit coupling and zero-point motion are left out. Charged cells have Kumagai and Oba's correction, and vertical levels that of Gake et al., both in our own code, with the film's dielectric constants from perturbation theory in r²SCAN, at Γ in one to three of its cells.", "known_error": "In our tests, mostly on vacancies, H and main-group guests in oxides and nitrides, a site's thermodynamic level in HSE06 moved by 0.05 eV in VASP at the same structures (root mean square), by 0.2 in a cell four times as large, and by 0.2 with 60% more starts, which moved a mean of six sites by 0.1. Most hardly moved, and a few by 1 eV or more. Those starts moved HSE06's vertical levels by 0.4 eV, and formation energies in both HSE06 and r²SCAN by 0.2, apart from two sites in Si₃N₄. Where we compared them, HSE06's gaps of such cells lay from about 1.5 eV under measured ones (SiO₂ and AlN) to about 1 over (Nb₂O₅), so whether a level near an edge is in a real film's gap isn't settled.", "check_against_measurements": "In HSE06, eleven vertical levels in amorphous oxides were 0.9 eV from measured absorption, photoemission and detrapping energies (root mean square), which misses our bar of 0.6, though an absorption also has the attraction that these leave out. The error in a change was 1.2 eV, against 2.1 for predicting none. HSE06's thermodynamic levels in two silicate glasses failed against redox potentials in melts: under 80% of pairs were in order, and changes were worse than predicting none. A melt compensates each charge and these cells don't, and the errors follow the defect's charge, by about 1 eV for each unit.", "definitions": "A level is the Fermi level at which two relaxed charges are equal in energy, whatever barrier lies between them. A vertical level keeps the atoms of its first charge, and has no attraction between electron and hole. Each method's edges are its own highest filled and lowest empty levels of the same cell with nothing added. They can be tail states, and they and the film's own traps can lie on the miscoordinated atoms that a fast quench leaves. U is the level at which a charge gains an electron less that at which it loses one. It is given only at sites where every carrier is on or beside the defect, so its mean needn't be the difference of the mean levels. A carrier counts as spread if under about half of it lies in a sphere of 15 atoms' volume. So small a cell can't hold a shallow, hydrogen-like state. A state with no unpaired electron is spin-restricted. Each method has its own state of each charge, which is the lowest that it found, except that one with a spread carrier has to be 0.7 eV lower to count, and one with a carrier trapped elsewhere 0.5 eV. Charges that weren't tried can be lower, as the film itself can trap further carriers. A bond is any contact within 0.45 Å of the covalent radii's sum that no third atom bridges at over 80°. Formation energies have the Fermi level at the method's own valence edge, and exchange atoms with F₂ molecules. They leave out what the glass itself gained, where undoing the defect shows a gain. An atom's spin or share is that in its Voronoi cell.", "charges_tried": ["0", "−1"], "site": "2 of 6", "place_angstrom": [8.73, 8.57, 4.77], "the_host_cells_atoms_by_number_of_bonds_in_r2scan": {"O": {"3": 11, "4": 45, "5": 7}, "Sc": {"5": 8, "6": 30, "7": 4}}, "structure_before_relaxing_made_from_the_r2scan_host": {"lattice_angstrom": [[10.679, -0.24, -0.028], [-0.235, 10.701, 0.098], [-0.025, 0.101, 10.913]], "positions_angstrom": {"O1": [5.92, 8.95, 7.25], "O2": [6.5, 0.96, 1.56], "O3": [4.73, 3.15, 10.09], "O4": [3.81, 9.25, 5.46], "O5": [9.81, 4.94, 9.51], "O6": [1.84, 2.61, 9.66], "O7": [7.62, 6.35, 4.8], "O8": [2.94, 4.02, 7.15], "O9": [4.9, 6.62, 2.49], "O10": [10.43, 7.69, 9.77], "O11": [0.27, 3.4, 7.5], "O12": [9.78, 7.19, 1.46], "O13": [8.66, 9.43, 6.65], "O14": [5.4, 3.87, 2.18], "O15": [4.37, 1.11, 4.86], "O16": [0.79, 4.89, 5.34], "O17": [3.0, 8.47, 8.51], "O18": [10.64, 4.6, 1.45], "O19": [6.37, 9.04, 4.39], "O20": [2.04, 5.55, 9.33], "O21": [6.69, 1.15, 6.98], "O22": [1.56, 1.5, 5.84], "O23": [7.28, 8.79, 1.49], "O24": [6.85, 0.42, 9.81], "O25": [7.48, 5.99, 2.14], "O26": [5.34, 8.42, 10.46], "O27": [2.29, 5.14, 2.94], "O28": [6.1, 3.7, 5.0], "O29": [8.24, 4.05, 6.85], "O30": [1.29, 0.36, 8.32], "O31": [7.5, 6.68, 7.44], "O32": [1.8, 9.59, 10.68], "O33": [0.9, 9.57, 5.97], "O34": [9.41, 0.89, 8.47], "O35": [2.54, 3.85, 0.85], "O36": [9.06, 3.63, 4.31], "O37": [9.48, 1.37, 5.72], "O38": [9.7, -0.19, 11.23], "O39": [3.92, 1.31, 7.78], "O40": [8.08, 3.59, 1.12], "O41": [8.03, 8.69, 9.21], "O42": [1.45, 1.08, 0.92], "O43": [2.27, 7.43, 3.95], "O44": [7.36, 2.96, 9.67], "O45": [1.53, 10.26, 3.21], "O46": [9.19, 9.48, 3.32], "O47": [4.82, 6.32, 5.17], "O48": [4.97, 6.29, 7.97], "O49": [2.33, 6.69, 6.5], "O50": [10.19, 6.74, 4.07], "O51": [10.32, 6.41, 6.93], "O52": [7.57, 6.5, 10.36], "O53": [10.01, 2.49, 10.49], "O54": [8.98, 1.26, 2.2], "O55": [6.88, 1.05, 4.25], "O56": [2.14, 6.92, 0.93], "O57": [3.67, 1.61, 2.14], "O58": [4.33, 9.41, 2.17], "O59": [0.57, 2.4, 3.29], "O60": [5.45, 3.69, 7.64], "O61": [4.99, 5.65, 10.79], "O62": [4.11, 0.42, 10.58], "O63": [3.42, 3.53, 4.47], "Sc64": [9.56, 3.13, 2.46], "Sc65": [4.39, 2.8, 6.05], "Sc66": [9.19, 6.71, 8.6], "Sc67": [9.34, 5.32, 5.41], "Sc68": [2.61, 10.26, 1.5], "Sc69": [2.02, 2.23, 7.72], "Sc70": [4.03, 4.77, 8.87], "Sc71": [5.4, 2.01, 3.08], "Sc72": [3.97, 7.75, 6.91], "Sc73": [6.36, 5.16, 6.64], "Sc74": [5.76, 1.93, 8.77], "Sc75": [3.26, 2.12, 0.15], "Sc76": [9.01, 8.55, 0.05], "Sc77": [5.55, 10.08, 0.5], "Sc78": [1.72, 7.7, 9.99], "Sc79": [8.94, 5.42, 0.62], "Sc80": [-0.39, 10.89, 6.84], "Sc81": [1.17, 5.24, 7.44], "Sc82": [2.37, 3.09, 2.8], "Sc83": [7.77, 2.39, 5.55], "Sc84": [7.61, 10.4, 8.22], "Sc85": [6.18, 7.11, 0.94], "Sc86": [0.82, 4.22, 10.56], "Sc87": [7.37, 8.13, 5.98], "Sc88": [0.87, 7.71, 5.48], "Sc89": [8.61, 7.55, 3.05], "Sc90": [3.53, 5.56, 1.33], "Sc91": [5.51, 10.53, 5.68], "Sc92": [6.29, 7.58, 8.94], "Sc93": [2.85, 10.33, 9.07], "Sc94": [9.14, 3.12, 8.57], "Sc95": [0.04, 0.42, 2.34], "Sc96": [6.23, 3.95, 0.29], "Sc97": [0.89, 6.57, 2.48], "Sc98": [4.29, 8.16, 3.73], "Sc99": [7.44, 10.43, 3.02], "Sc100": [6.1, 5.31, 3.58], "Sc101": [2.54, -0.04, 4.89], "Sc102": [2.83, 5.45, 4.86], "Sc103": [0.22, 2.91, 5.29], "Sc104": [8.21, 1.5, 0.21], "Sc105": [0.36, 1.0, 10.06], "F106": [8.73, 8.57, 4.77]}}, "gap_in_hse06_ev": 5.66, "gap_in_r2scan_ev": 4.41, "levels": [{"charges": "0/−1", "above_valence_edge_in_hse06_ev": 0.92, "below_conduction_edge_in_hse06_ev": 4.75, "above_valence_edge_in_r2scan_ev": 0.27, "notes_on_hse06": ["Here the spin changes on the atoms beside the F, and hardly on the F itself."]}], "vertical_levels": [{"from_charge": "0", "to_charge": "−1", "above_valence_edge_in_hse06_ev": 2.34, "below_conduction_edge_in_hse06_ev": 3.32}], "states_in_hse06": [{"charge": "0", "unpaired_electrons": 1, "carriers": "on or beside the defect", "lowest_of_the_charges_tried_at_fermi_levels": "below 0.92 eV", "formation_energy_in_hse06_ev": -1.17, "formation_energy_in_r2scan_ev": -1.46, "bonds_of_the_added_F": "Sc at 2.08, Sc at 2.13, Sc at 2.31 Å", "atoms_with_most_spin": [{"atom": "O46", "spin": 0.83, "from_the_added_atom_angstrom": 2.3, "bonds": "Sc at 2.16, Sc at 2.18, Sc at 2.18 Å"}], "other_minima": [{"uncorrected_energy_over_this_in_hse06_ev": -0.2, "unpaired_electrons": 1, "carriers": "some trapped elsewhere in the film"}], "unpaired_electrons_tried_in_either_method": [1], "starts": {"HSE06": 2, "r²SCAN": 13}, "largest_force_ev_per_angstrom": 0.023, "relaxed_positions_of_atoms_that_moved_over_0.15_angstrom": {"O7": [7.48, 6.19, 5.02], "O12": [9.66, 7.08, 1.4], "O13": [8.9, 9.1, 7.21], "O16": [0.74, 4.75, 5.37], "O19": [6.68, 9.15, 4.49], "O25": [7.33, 6.07, 2.35], "O31": [7.53, 6.64, 7.59], "O32": [1.95, 9.52, 10.72], "O36": [9.04, 3.47, 4.37], "O37": [9.47, 1.15, 5.69], "O41": [7.91, 8.58, 9.5], "O43": [2.04, 7.5, 3.83], "O46": [9.32, 9.44, 2.86], "O47": [4.57, 6.41, 5.02], "O49": [2.2, 6.72, 6.41], "O50": [10.11, 6.33, 3.89], "O52": [7.22, 6.15, 10.53], "O56": [2.05, 6.79, 0.83], "O61": [4.76, 5.69, 10.67], "Sc66": [9.28, 7.33, 8.34], "Sc73": [6.5, 5.09, 6.71], "Sc76": [9.1, 8.62, 0.18], "Sc79": [8.98, 5.36, 0.38], "Sc84": [7.59, 10.32, 8.36], "Sc88": [0.68, 7.73, 5.36], "Sc89": [8.57, 7.41, 3.11], "Sc92": [6.22, 7.43, 9.03], "Sc95": [0.16, 0.62, 2.22], "Sc96": [6.23, 4.13, 0.2], "Sc97": [0.8, 6.47, 2.37], "Sc98": [3.99, 8.06, 3.66], "Sc100": [5.94, 5.33, 3.64], "F106": [9.24, 8.33, 4.91]}}, {"charge": "−1", "unpaired_electrons": 0, "lowest_of_the_charges_tried_at_fermi_levels": "above 0.92 eV", "formation_energy_in_hse06_ev": -0.26, "formation_energy_in_r2scan_ev": -1.19, "correction_included_in_hse06_ev": -0.04, "bonds_of_the_added_F": "Sc at 2.06, Sc at 2.12, Sc at 2.24 Å", "other_minima": [{"uncorrected_energy_over_this_in_hse06_ev": 0.27, "unpaired_electrons": 0}], "unpaired_electrons_tried_in_either_method": [0], "starts": {"HSE06": 2, "r²SCAN": 9}, "largest_force_ev_per_angstrom": 0.035, "relaxed_positions_of_atoms_that_moved_over_0.15_angstrom": {"O5": [9.82, 5.1, 9.5], "O7": [7.47, 6.17, 5.07], "O10": [10.5, 7.93, 9.83], "O12": [9.67, 7.1, 1.4], "O13": [8.93, 9.11, 7.28], "O19": [6.76, 9.12, 4.49], "O25": [7.35, 6.16, 2.38], "O31": [7.55, 6.64, 7.64], "O32": [2.04, 9.48, 10.76], "O36": [9.05, 3.48, 4.38], "O37": [9.49, 1.15, 5.68], "O38": [9.63, 0.03, 11.11], "O41": [7.92, 8.57, 9.56], "O43": [2.04, 7.52, 3.82], "O45": [1.58, 10.43, 3.23], "O46": [9.33, 9.45, 2.74], "O47": [4.58, 6.41, 5.02], "O49": [2.21, 6.73, 6.4], "O50": [10.12, 6.35, 3.9], "O52": [7.17, 6.13, 10.55], "O56": [2.02, 6.73, 0.82], "O61": [4.72, 5.67, 10.67], "Sc66": [9.31, 7.29, 8.44], "Sc73": [6.51, 5.1, 6.72], "Sc76": [9.08, 8.72, 0.29], "Sc79": [8.94, 5.4, 0.44], "Sc84": [7.61, 10.33, 8.38], "Sc87": [7.54, 8.07, 6.07], "Sc88": [0.68, 7.75, 5.37], "Sc92": [6.22, 7.45, 9.03], "Sc95": [0.1, 0.54, 2.24], "Sc96": [6.22, 4.13, 0.2], "Sc97": [0.79, 6.48, 2.38], "Sc98": [3.98, 8.06, 3.66], "Sc105": [0.29, 1.18, 9.98], "F106": [9.29, 8.29, 5.0]}}]}